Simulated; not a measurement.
{"formula": "SnGeO3", "space_group": "R-3", "property": "one free layer's structure and bands, and the energy to peel it off the crystal", "method": {"name": "r²SCAN+rVV10, with HSE06 for the gap that is marked so", "program": "dft", "known_error": "In our tests its exfoliation energies lay within the wide scatter of measurements for three crystals and 35% under the one measurement for a fourth, the gaps of 11 monolayers were on average a fifth narrower than tunnelling spectra give on a substrate (which itself narrows them), and the ionisation energies of three dichalcogenides were within 0.15 eV of the usual values on a substrate, so that with the narrow gaps their affinities came out 0.4 to 0.6 eV too large, while wide-gap BN's ionisation energy was 1.5 eV too small. Those tests were all without HSE06."}, "notes": ["The layer's other figures leave out spin–orbit coupling.", "The layer was relaxed with about 14 Å of vacuum between its images, keeping its symmetry, and wasn't tested for distortions or unstable vibrations. Its cell is converged to about 0.3% by its stress, with any steps made between relaxations in fixed cells.", "The space group and the ground state are the bulk crystal's, as are the sizes of the errors in the later notes, though their warnings about the method hold for the layer too.", "The remaining notes are on the crystal's structure and ground state.", "The gap in r²SCAN+rVV10 is typically 20 to 30% too narrow, by our tests."], "caution": "Some of these results are doubtful; see the notes after them.", "values": {"exfoliation_energy_meV_per_Å2": 16.5, "exfoliation_energy_meV_per_atom": 35, "layer_band_gap_eV": 4.18, "layer_gap_is_direct": false, "layer_least_direct_gap_eV": 4.38, "layer_valence_top_at": "K", "layer_conduction_bottom_at": "M", "layer_band_gap_hse06_eV": 4.74, "layer_band_gap_with_spin_orbit_eV": 4.17, "layer_ionisation_energy_eV": 5.93, "layer_electron_affinity_eV": 1.75, "layer_magnetic_order": "none", "layer_thickness_between_outermost_nuclei_Å": 4.41, "layer_strain_when_freed_percent": 0.0, "layer_spacing_in_the_crystal_Å": 6.95, "shortest_contact_between_layers_Å": 3.82}, "structure": {"free_layer": {"layer_group_in_its_standard_setting": "p-31m", "cell": {"a": 4.924, "b": 4.924, "gamma": 120.0}, "columns": ["element", "x", "y", "height_Å"], "atoms": [["Sn", 0.0, 0.0, -2.203], ["Sn", 0.0, 0.0, 2.203], ["Ge", 0.3333, 0.6667, 0.0], ["Ge", 0.6667, 0.3333, 0.0], ["O", 0.0, 0.6365, -1.042], ["O", 0.3635, 0.3635, -1.042], ["O", 0.6365, 0.0, -1.042], ["O", 0.0, 0.3635, 1.042], ["O", 0.3635, 0.0, 1.042], ["O", 0.6365, 0.6365, 1.042]], "relaxed_in": "r²SCAN+rVV10"}, "bulk_crystal": {"cell": {"a": 4.924, "c": 20.86}, "sites": [["Sn", "6c", 0, 0, 0.1055], ["Ge", "6c", 0, 0, 0.3332], ["O", "18f", 0.0005, 0.3638, 0.0499]], "relaxed_in": "r²SCAN+rVV10", "starting_structure": "a calculated one from the Open Quantum Materials Database"}}, "ground_state": {"method": "r²SCAN+rVV10", "program": "dft", "energy_above_hull_meV_per_atom": 22, "magnetic_order": "none"}, "notes_on_the_results": {"notes": ["Where the edges lie is less sure than the gap, since other valleys may come close.", "In HSE06, by the DFT code, at the same positions and without spin–orbit coupling, the layer's gap is 4.74 eV, indirect by 0.19 eV. The crystal's gap in HSE06 is 2.81 eV.", "In the DFT code's r²SCAN+rVV10, the layer's gap is 4.17 eV with spin–orbit coupling and 4.18 eV without.", "The shortest contact between the crystal's layers is Sn–Sn, which may be partly a chemical bond, unlike those in the van der Waals crystals of our tests.", "The remaining notes are on the crystal's structure and ground state.", "Only estimates put some other structures of this formula higher, so one may still be lower. They rest partly on a stored DFT result in the DFT code's r²SCAN, shifted by a fit to the scale of the DFT code's r²SCAN+rVV10, and partly on structures that a learned potential relaxed, and DFT didn't."]}, "run_times": {"this_property": ["r²SCAN+rVV10 single point, 5 runs (10 atoms): from 9 s (100 k-points) to 15 s (32 k-points, cell with vacuum) on 4 vCPUs, summing to 56 s.", "r²SCAN+rVV10 relaxation in a fixed cell, 2 runs (10 atoms, 25 k-points, cell with vacuum, 4 steps): 24 to 39 s each on 4 vCPUs.", "r²SCAN+rVV10 single point with band energies, 4 runs (10 atoms, 25 k-points, cell with vacuum): from 10 s to 19 s (both of those: bands at 15 k-points) on 4 vCPUs, summing to 60 s.", "r²SCAN+rVV10 single point with band energies, 2 runs (10 atoms, 25 k-points, bands at 44 k-points, cell with vacuum): 7 to 10 s each on 16 vCPUs (AMD EPYC).", "HSE06 single point with band energies, 2 runs (10 atoms, bands at 2 k-points): 20 s (16 k-points, cell with vacuum) and 45 s (81 k-points) on 16 vCPUs (AMD EPYC).", "r²SCAN+rVV10+SOC single point with band energies (10 atoms, 32 k-points, bands at 10 k-points, cell with vacuum): 47 s on 16 vCPUs (AMD EPYC).", "Together these used 46 vCPU-minutes."]}}